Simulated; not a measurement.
{"material": "amorphous SiO₂/largely crystalline HfO₂ with an oxide layer of 75% Al and 25% W", "family": "dipole layers between amorphous silica and largely crystalline hafnia", "design": {"dopant": "W", "codopant": "Al", "share": 75}, "added_cations_1e14_per_cm2": {"Al": 5.44, "W": 1.81}, "method": "Learned potentials made this structure. NEP89 quenched the two films, and PET-MAD relaxed them, and then, with every mass set to 25 u, melted the middle of the stack at 5000 K, held it at 3200 K for 4.5 ps, cooled it to 1400 K in 9 ps and then to 100 K, and relaxed it. r²SCAN at 500 eV (PAW, Γ point, dipole correction) then relaxed it for up to 12 steps, towards 0.12 eV/Å. Atoms tagged 0 stayed where the potentials put them, and those tagged 2 moved as one body. The undoped stacks' and crystalline oxides' values were calculated beforehand in the DFT code, with the same PAW files. A threshold shift is the vacuum step of a blank, which is the same stack with a layer of HfO₂, less this stack's.", "check_against_measurements": "This method missed its check: for six elements, differences between mean shifts were 0.32 V off, where 0.25 was allowed and predicting no change gives 0.44. That supports a large change's direction, and not its size. The other quantities are unchecked. Measured with Al alone, in other stacks: +40 mV for each 10¹⁴/cm² (Suarez-Segovia et al., IEEE Electron Device Letters), and +0.12 V for 0.56 nm of its oxide (Zheng et al., IEEE Transactions on Electron Devices, 2022). No measured shift was compared for W.", "limits": "There is no silicon channel, gate metal or fixed charge, and the layer was put at the interface by hand. The potentials have no explicit long-range electrostatics. PET-MAD's energies favour large dipoles more than r²SCAN's do, so it probably exaggerates differences between layers. The slab's free faces can set its gap. The melt's height is fixed by an assumed volume for each oxide, which the added thickness mostly repeats.", "note": "This is one small glass. Its step scatters from glass to glass by 0.6 to 1.2 V, depending on the layer, so only the mean of many is a prediction. A state's shares are as the DFT code divides it among the atoms, and another division would give other shares.", "zero_of_the_shifts": "The blank only adds HfO₂ to HfO₂, which should shift nothing, yet its vacuum step lies 0.26 ± 0.05 V from that of the stack with no layer, for an unknown cause. So the zero of these shifts is unsure by about that much, and those from the blank were mostly more negative than the measured ones.", "threshold_shift_of_all_cells_V": {"mean": 0.065, "standard_error": 0.077, "cells": 125, "mean_from_the_stack_with_no_layer": 0.329}, "r2SCAN": {"vacuum_step_hafnia_less_silica_eV": -1.375, "slab_gap_eV": 3.074, "highest_filled_state_shares": {"O": 0.95, "Si": 0.01, "Hf": 0.01, "Al": 0.03, "W": 0.0}, "lowest_empty_state_shares": {"O": 0.39, "Si": 0.0, "Hf": 0.1, "Al": 0.01, "W": 0.5}, "threshold_shift_V": -0.483, "largest_force_left_eV_per_angstrom": 0.075, "dopants": {"Al": {"effective_coordination_number": 4.0, "oxygen_bond_angstrom": 1.773, "share_of_its_oxygens_on_Si": 0.41, "share_of_its_oxygens_on_Hf": 0.55}, "W": {"effective_coordination_number": 4.01, "oxygen_bond_angstrom": 1.811, "share_of_its_oxygens_on_Si": 0.11, "share_of_its_oxygens_on_Hf": 0.67}}, "Si_O_Si_bridges": 41, "oxygens_on_one_Si": 14, "O_O_bonds": 0}, "structure_from_the_learned_potentials": {"cell_angstrom": [10.5, 10.5, 29.0], "elements": "O O Si O Si O O O O O Si Si O O O O O O O Si O O Si O O O O O Si O O O O Si O Si O Si O O Si O O O Si O O O Si O Si Si Si Si Si O O O O O O O O O Si Si Si Si O Si O Si Hf O O O Hf Hf O O O O O O Hf Hf O O O O O O O O O O O O O O O Hf Hf O O Hf Hf O O Hf Hf O O O Hf O O Hf Hf Hf O Hf O O O O O Hf O O Hf Hf O Hf O O O O Hf Hf O O Hf Hf O Al O O O O O O O Al O Al O W W O Al O O Al O O Al", "tags": "00010011011110000011101100110101000001010110010010111111110011111000000011221221212122212111122122222211211112222122112211212112221121111212111211111111111111111111111", "positions_angstrom": [[3.497, 2.172, 6.239], [4.709, 10.22, 8.566], [0.591, 2.062, 8.601], [7.566, 2.638, 9.342], [2.102, 1.363, 6.249], [1.678, 7.81, 5.141], [0.662, 2.029, 10.187], [4.696, 4.973, 12.888], [9.574, 1.588, 8.257], [8.411, 0.406, 10.503], [6.974, 4.067, 9.719], [8.1, 6.455, 11.282], [5.631, 3.94, 10.632], [1.025, 2.388, 5.583], [9.637, 4.157, 6.332], [4.038, 8.484, 5.793], [7.383, 0.137, 8.208], [5.687, 0.768, 6.399], [4.575, 8.375, 10.686], [5.025, 5.224, 11.368], [9.865, 6.532, 10.844], [10.448, 8.305, 8.874], [4.671, 1.012, 9.569], [6.187, 5.716, 15.218], [1.365, 6.654, 7.521], [8.922, 6.267, 7.952], [7.951, 7.544, 9.998], [2.261, 7.781, 9.806], [2.509, 8.99, 5.899], [6.133, 6.522, 11.352], [2.26, 10.498, 5.374], [3.347, 1.181, 10.456], [4.19, 7.248, 8.169], [8.236, 1.189, 9.076], [9.948, 6.637, 5.606], [6.011, 10.142, 7.54], [7.526, 5.428, 5.912], [3.799, 7.313, 9.746], [5.747, 3.474, 6.314], [9.792, 2.686, 12.45], [4.978, 2.168, 6.853], [8.029, 6.847, 12.842], [10.208, 5.646, 13.755], [4.911, 2.234, 8.496], [9.001, 5.64, 6.46], [4.975, 7.732, 13.362], [5.216, 6.1, 6.274], [1.629, 1.094, 7.797], [0.648, 2.812, 11.595], [0.963, 3.523, 7.96], [9.953, 10.121, 14.86], [9.366, 7.157, 9.291], [5.023, 2.184, 14.204], [3.126, 1.151, 12.079], [5.596, 8.04, 11.891], [3.837, 5.85, 10.452], [7.972, 4.907, 10.69], [1.867, 2.127, 12.419], [6.573, 4.87, 8.366], [2.074, 9.091, 7.452], [7.317, 1.078, 12.797], [5.879, 0.823, 10.609], [0.816, 4.403, 11.225], [3.08, 10.148, 12.626], [7.104, 0.226, 11.479], [6.244, 4.941, 6.759], [4.938, 7.596, 6.801], [1.471, 7.997, 8.447], [6.199, 8.6, 7.074], [1.042, 6.544, 5.922], [1.518, 5.007, 5.639], [0.704, 3.779, 6.358], [10.155, 6.297, 19.62], [6.682, 2.681, 16.771], [6.393, 6.497, 22.044], [9.893, 3.974, 21.854], [6.306, 9.678, 19.558], [8.143, 5.382, 22.336], [8.139, 9.261, 23.79], [9.447, 8.01, 18.48], [6.393, 3.973, 21.852], [8.116, 10.161, 20.277], [2.892, 6.497, 22.046], [8.215, 5.679, 20.204], [4.642, 5.383, 22.336], [1.141, 0.134, 22.322], [8.146, 6.822, 23.856], [9.041, 9.142, 13.97], [9.892, 1.254, 22.036], [0.858, 7.972, 20.085], [7.649, 2.896, 19.451], [10.137, 9.496, 16.344], [4.753, 5.176, 20.13], [4.64, 9.262, 23.794], [4.642, 6.821, 23.859], [1.191, 0.056, 20.067], [6.39, 9.225, 21.84], [4.641, 4.008, 23.805], [9.893, 6.5, 22.034], [4.64, 1.566, 23.851], [9.893, 9.228, 21.838], [6.393, 7.972, 23.426], [2.668, 7.064, 16.624], [6.54, 8.027, 18.612], [2.892, 9.223, 21.84], [6.607, 7.073, 16.848], [9.939, 9.58, 19.658], [4.225, 10.315, 17.102], [9.305, 0.692, 18.371], [1.141, 5.382, 22.335], [9.893, 7.97, 23.421], [1.143, 4.008, 23.807], [1.142, 1.566, 23.853], [9.276, 3.12, 17.228], [2.892, 7.971, 23.427], [2.891, 1.249, 22.034], [6.734, 5.164, 17.661], [4.731, 9.315, 15.438], [9.892, 2.716, 23.434], [6.392, 2.715, 23.432], [4.704, 7.627, 16.617], [8.436, 2.344, 13.804], [8.141, 4.008, 23.808], [3.958, 2.932, 15.252], [2.89, 3.973, 21.851], [2.856, 5.583, 17.969], [4.44, 10.085, 20.111], [4.64, 0.133, 22.32], [1.137, 6.821, 23.856], [6.392, 1.249, 22.038], [10.106, 4.933, 16.01], [3.039, 4.392, 19.434], [8.142, 1.566, 23.854], [2.558, 9.154, 19.746], [6.495, 0.732, 18.221], [6.379, 3.084, 14.228], [1.226, 5.162, 20.189], [1.141, 9.261, 23.793], [4.868, 1.633, 17.18], [8.142, 0.136, 22.321], [3.888, 2.797, 18.488], [8.506, 4.056, 15.052], [6.662, 4.676, 19.574], [2.892, 2.715, 23.43], [2.121, 4.861, 13.304], [9.913, 7.854, 16.752], [9.219, 1.09, 15.047], [8.576, 6.984, 15.901], [2.408, 8.486, 17.967], [0.708, 6.816, 16.121], [6.699, 9.203, 11.942], [9.967, 5.45, 17.922], [4.389, 1.926, 12.77], [4.83, 6.125, 14.183], [6.651, 8.519, 15.292], [2.004, 9.098, 13.537], [5.277, 0.817, 15.056], [0.874, 5.831, 12.493], [8.165, 2.004, 17.972], [1.214, 3.94, 15.713], [8.036, 7.826, 14.31], [1.533, 7.531, 12.673], [0.838, 10.238, 14.07], [2.704, 4.187, 14.894], [3.471, 5.733, 15.217], [2.922, 8.585, 14.98], [6.846, 4.144, 15.673]]}, "structure_after_r2SCAN": {"cell_angstrom": [10.5, 10.5, 29.0], "elements": "O O Si O Si O O O O O Si Si O O O O O O O Si O O Si O O O O O Si O O O O Si O Si O Si O O Si O O O Si O O O Si O Si Si Si Si Si O O O O O O O O O Si Si Si Si O Si O Si Hf O O O Hf Hf O O O O O O Hf Hf O O O O O O O O O O O O O O O Hf Hf O O Hf Hf O O Hf Hf O O O Hf O O Hf Hf Hf O Hf O O O O O Hf O O Hf Hf O Hf O O O O Hf Hf O O Hf Hf O Al O O O O O O O Al O Al O W W O Al O O Al O O Al", "tags": "00010011011110000011101100110101000001010110010010111111110011111000000011221221212122212111122122222211211112222122112211212112221121111212111211111111111111111111111", "positions_angstrom": [[3.497, 2.172, 6.239], [4.709, 10.22, 8.566], [0.591, 2.062, 8.601], [7.577, 2.642, 9.348], [2.102, 1.363, 6.249], [1.678, 7.81, 5.141], [0.688, 2.024, 10.184], [4.767, 4.997, 12.87], [9.574, 1.588, 8.257], [8.438, 0.407, 10.494], [6.99, 4.072, 9.712], [8.121, 6.469, 11.248], [5.647, 3.954, 10.619], [1.025, 2.388, 5.583], [9.637, 4.157, 6.332], [4.038, 8.484, 5.793], [7.383, 0.137, 8.208], [5.687, 0.768, 6.399], [4.594, 8.395, 10.652], [5.057, 5.246, 11.346], [9.891, 6.531, 10.799], [10.448, 8.305, 8.874], [4.686, 1.013, 9.561], [6.297, 5.794, 15.114], [1.365, 6.654, 7.521], [8.922, 6.267, 7.952], [7.966, 7.56, 9.974], [2.259, 7.764, 9.805], [2.509, 8.99, 5.899], [6.163, 6.548, 11.319], [2.26, 10.498, 5.374], [3.362, 1.202, 10.438], [4.19, 7.248, 8.169], [8.236, 1.189, 9.076], [9.948, 6.637, 5.606], [6.011, 10.142, 7.54], [7.526, 5.428, 5.912], [3.804, 7.323, 9.738], [5.747, 3.474, 6.314], [9.862, 2.752, 12.411], [4.978, 2.168, 6.853], [8.076, 6.887, 12.795], [10.297, 5.708, 13.64], [4.911, 2.234, 8.496], [9.001, 5.64, 6.46], [5.017, 7.782, 13.313], [5.216, 6.1, 6.274], [1.629, 1.094, 7.797], [0.717, 2.867, 11.555], [0.963, 3.523, 7.96], [10.022, 10.208, 14.724], [9.376, 7.158, 9.271], [5.12, 2.292, 14.119], [3.206, 1.234, 12.064], [5.633, 8.076, 11.842], [3.85, 5.868, 10.458], [7.991, 4.915, 10.68], [1.946, 2.213, 12.397], [6.573, 4.87, 8.366], [2.074, 9.091, 7.452], [7.348, 1.149, 12.764], [5.9, 0.832, 10.593], [0.883, 4.441, 11.138], [3.222, 10.242, 12.65], [7.134, 0.262, 11.47], [6.244, 4.941, 6.759], [4.938, 7.596, 6.801], [1.471, 7.997, 8.447], [6.199, 8.6, 7.074], [1.042, 6.544, 5.922], [1.518, 5.007, 5.639], [0.704, 3.779, 6.358], [10.377, 6.399, 19.482], [6.871, 2.71, 16.632], [6.629, 6.589, 21.862], [10.129, 4.066, 21.672], [6.544, 9.721, 19.424], [8.378, 5.473, 22.154], [8.374, 9.352, 23.608], [9.649, 8.102, 18.358], [6.628, 4.064, 21.67], [8.354, 10.239, 20.102], [3.128, 6.588, 21.864], [8.424, 5.74, 20.027], [4.878, 5.474, 22.154], [1.377, 0.226, 22.14], [8.381, 6.914, 23.674], [9.09, 9.265, 13.813], [10.127, 1.345, 21.854], [1.106, 8.078, 19.933], [7.849, 2.931, 19.293], [10.224, 9.547, 16.183], [4.982, 5.244, 19.956], [4.876, 9.353, 23.612], [4.878, 6.913, 23.677], [1.435, 0.171, 19.891], [6.625, 9.316, 21.659], [4.876, 4.1, 23.623], [10.128, 6.591, 21.852], [4.876, 1.658, 23.669], [10.128, 9.319, 21.657], [6.629, 8.063, 23.245], [2.78, 7.136, 16.504], [6.691, 8.049, 18.501], [3.128, 9.314, 21.658], [6.72, 7.145, 16.714], [10.183, 9.685, 19.48], [4.402, 10.349, 17.02], [9.544, 0.783, 18.204], [1.377, 5.474, 22.153], [10.128, 8.061, 23.239], [1.379, 4.1, 23.625], [1.377, 1.657, 23.671], [9.461, 3.225, 17.105], [3.128, 8.062, 23.245], [3.127, 1.34, 21.853], [6.926, 5.189, 17.48], [4.826, 9.389, 15.3], [10.128, 2.807, 23.252], [6.628, 2.806, 23.25], [4.82, 7.693, 16.464], [8.49, 2.432, 13.741], [8.376, 4.099, 23.627], [4.054, 3.029, 15.152], [3.126, 4.064, 21.669], [3.052, 5.673, 17.858], [4.688, 10.2, 19.948], [4.876, 0.224, 22.138], [1.373, 6.912, 23.674], [6.627, 1.341, 21.856], [10.231, 5.0, 15.882], [3.252, 4.456, 19.3], [8.377, 1.657, 23.673], [2.795, 9.279, 19.556], [6.727, 0.754, 18.061], [6.47, 3.194, 14.158], [1.443, 5.256, 20.028], [1.376, 9.352, 23.611], [5.069, 1.654, 17.077], [8.378, 0.227, 22.139], [4.115, 2.866, 18.36], [8.61, 4.147, 14.951], [6.885, 4.718, 19.42], [3.128, 2.806, 23.248], [2.216, 4.971, 13.168], [10.048, 7.913, 16.623], [9.281, 1.169, 14.978], [8.686, 7.084, 15.781], [2.511, 8.598, 17.798], [0.834, 6.894, 15.96], [6.732, 9.236, 11.918], [10.168, 5.564, 17.786], [4.479, 2.04, 12.685], [4.92, 6.182, 14.126], [6.756, 8.611, 15.178], [2.084, 9.172, 13.467], [5.366, 0.912, 14.962], [0.948, 5.916, 12.371], [8.364, 2.06, 17.797], [1.308, 3.99, 15.541], [8.13, 7.929, 14.205], [1.59, 7.625, 12.597], [0.902, 10.328, 13.929], [2.802, 4.256, 14.746], [3.549, 5.794, 15.118], [2.997, 8.669, 14.904], [6.974, 4.248, 15.628]]}, "run_times": ["melt and quench of 2 cells with the learned potential PET-MAD, 64 runs (167 atoms): 2,477 to 5,431 s each on 4 vCPUs (AMD EPYC, Intel Xeon).", "r²SCAN relaxation, 128 runs (167 atoms): 90 to 1,024 s each on 16 vCPUs (AMD EPYC, Intel Xeon).", "HSE06 single point, 4 runs (167 atoms): 403 to 511 s each on 16 vCPUs (AMD EPYC)."]}